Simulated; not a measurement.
{"formula": "Ca2TeO5", "space_group": "C2/c", "property": "lattice thermal conductivity", "of": {"temperature_K": 300}, "method": {"name": "the phonons' Boltzmann equation with three-phonon, four-phonon and isotope scattering, and wave-like tunnelling between branches, on forces from r²SCAN", "program": "The DFT code, phono3py 4.13 and FourPhonon 1.3, with our own scripts for the force constants", "known_error": "In our test of r²SCAN near 300 K on 44 crystals that are bonded in three dimensions, it lay typically 13% above single crystals' measured values and 50% above polycrystals', and one in ten was off by a factor of 2."}, "notes": ["The crystal is taken as perfectly ordered, and any mixing of its elements on one kind of site, as in a solid solution, would usually lower the conductivity, and greatly if their masses differ widely.", "The conductivity is a mean over directions, for the perfect lattice as it is at 0 K, whether or not that survives to this temperature.", "The force constants were fitted to the forces in 86 randomly displaced supercells, with Born charges found by perturbation theory with r²SCAN.", "The strongest bonds set the cubic forces' share, which says little of a loosely held atom.", "The carriers' medians are weighted by the heat that each mode carries, and that of the free path needn't be the product of the other two. These medians follow whichever modes still carry the heat, so more scattering can raise them.", "Branches are counted from the lowest at each wavevector.", "The phonons' mesh has 450 wavevectors, and a listed mode's share of the heat is that of all its equivalent wavevectors together. The modes nearest Γ also stand for the longer waves that the mesh misses, so their shares, and those of the lowest frequencies, depend on the mesh.", "Tunnelling between branches is in the conductivity, and is left out of the shares of the heat and of the medians.", "An element's sites are numbered in the order in which the structure lists them.", "Wavevectors q are in the reciprocal axes of the conventional cell.", "The values leave out spin–orbit coupling.", "The remaining notes are on the crystal's structure and ground state.", "The gap in r²SCAN is typically 20 to 30% too narrow, by our tests."], "structure": {"cell": {"a": 11.067, "b": 5.427, "c": 7.504, "beta": 109.69}, "sites": [["Ca", "8f", 0.173, 0.4729, 0.3352], ["Te", "4a", 0, 0, 0], ["O", "4e", 0, 0.1249, 0.25], ["O", "8f", 0.1311, 0.2331, 0.0279], ["O", "8f", 0.1338, 0.2392, 0.6007]], "relaxed_in": "r²SCAN", "starting_structure": "a calculated one from the Alexandria database"}, "values": {"conductivity_W_per_m_K": 4.9, "conductivity_by_axis_W_per_m_K": {"a": 4.4, "b": 4.3, "c": 6.0}, "isotopically_pure_conductivity_W_per_m_K": 5.0, "conductivity_in_100_nm_grains_W_per_m_K": 3.7, "conductivity_by_axis_within_one_100_nm_grain_W_per_m_K": {"a": 3.2, "b": 3.3, "c": 4.6}, "frequency_below_which_heat_is_carried_in_100_nm_grains_cm-1": {"50%": 90, "90%": 313}, "percent_of_heat_by_the_lowest_three_branches_in_100_nm_grains": 65, "lattice_thermal_diffusivity_mm2_per_s": 2.1, "isochoric_heat_capacity_MJ_per_m3_K": 2.39, "heat_carriers": {"median_free_path_nm": 28, "median_speed_km_per_s": 3.7, "median_lifetime_ps": 5.8, "percent_of_heat_capacity_that_carries_half_the_heat": 0.84}, "frequency_below_which_heat_is_carried_cm-1": {"50%": 77, "90%": 245}, "percent_of_heat_by_frequency_cm-1": {"0 to 50": 26, "50 to 100": 42, "100 to 150": 14, "150 to 200": 5, "200 to 250": 3, "250 to 300": 2, "300 to 350": 2, "350 to 400": 2, "over 400": 4}, "percent_of_heat_by_branch": {"1": 24, "2": 24, "3": 25, "4": 3, "5": 3, "6": 1, "7 to 48": 19}, "modes_that_carry_the_most_heat": [{"branch": 3, "at": "q = (0, 0, 1/5)", "equivalent_wavevectors": 2, "frequency_cm-1": 69, "speed_km_per_s": 7.2, "lifetime_ps": 15, "percent_of_heat": 3.1}, {"branch": 3, "at": "q = (1/5, 0, −1/5)", "equivalent_wavevectors": 2, "frequency_cm-1": 67, "speed_km_per_s": 7.0, "lifetime_ps": 15, "percent_of_heat": 3.0}, {"branch": 1, "at": "q = (0, 0, 1/5)", "equivalent_wavevectors": 2, "frequency_cm-1": 34, "speed_km_per_s": 4.1, "lifetime_ps": 39, "percent_of_heat": 2.8}, {"branch": 3, "at": "q = (0, 1/9, 0)", "equivalent_wavevectors": 2, "frequency_cm-1": 48, "speed_km_per_s": 6.9, "lifetime_ps": 18, "percent_of_heat": 2.7}, {"branch": 3, "at": "q = (1/5, 0, 0)", "equivalent_wavevectors": 2, "frequency_cm-1": 45, "speed_km_per_s": 6.9, "lifetime_ps": 18, "percent_of_heat": 2.4}, {"branch": 3, "at": "q = (1/5, 1/9, 0)", "equivalent_wavevectors": 4, "frequency_cm-1": 58, "speed_km_per_s": 6.0, "lifetime_ps": 10, "percent_of_heat": 2.0}, {"branch": 1, "at": "q = (0, 1/9, 1/5)", "equivalent_wavevectors": 4, "frequency_cm-1": 39, "speed_km_per_s": 3.9, "lifetime_ps": 20, "percent_of_heat": 1.9}, {"branch": 2, "at": "q = (1/5, 1/9, 0)", "equivalent_wavevectors": 4, "frequency_cm-1": 40, "speed_km_per_s": 4.2, "lifetime_ps": 19, "percent_of_heat": 1.9}], "heat_capacity_weighted_anharmonic_linewidth_percent_of_frequency": 2.5, "cubic_forces_at_classical_thermal_displacements_percent_of_harmonic": 14, "four_phonon_percent_of_heat_carrying_phonons_scattering": 6, "tunnelling_percent_of_conductivity": 9}, "ground_state": {"method": "r²SCAN", "program": "dft", "energy_above_hull_meV_per_atom": 8, "magnetic_order": "none"}, "notes_on_the_results": {"notes": ["The conductivity would be 6% higher without four-phonon scattering, and unchanged in the relaxation-time approximation.", "Our own correction for the longest sound waves, which phono3py's mesh samples poorly, gives 14% of the conductivity.", "The grains' walls are taken to scatter every phonon. The conductivity in grains includes 0.47 W/(m K) of tunnelling, which was calculated again with the walls' scattering added to the modes' widths. The values by axis within one grain include tunnelling.", "Tunnelling isn't calculated again for the mean values without four-phonon scattering and with one isotope of each element, but is held at 0.47 W/(m K).", "By the fitted force constants, the lowest optical mode at Γ is 130 cm⁻¹, moving the atoms mostly along a, with 45% of its kinetic energy on Te, 31% on O (17% on O3 and 14% on O2) and 24% on Ca; and the lowest mode of the waves that double the cell, at the zone-boundary point q = (1, 0, 0), is 57 cm⁻¹, with 60% of its kinetic energy on O (30% on O2 and 30% on O3) and 40% on Ca. A mode can be low because its atoms are heavy, so these shares needn't show which atom is held most loosely.", "A separate calculation of its harmonic spectrum, by frozen waves, found no imaginary mode at its own wavevectors.", "The remaining notes are on the crystal's structure and ground state.", "Another structure of this formula, one built by analogy with a form of Ca₂UO₅, in space group P2_1/c, lies 6 meV per atom below the crystal."]}, "run_times": {"this_property": ["Drawing of randomly displaced supercells: 2 s on 4 vCPUs (AMD EPYC).", "r²SCAN single point, 36 runs: from 16 s (48 atoms, 4 k-points) to 27 s (48 atoms, 2×2×2 k-mesh) on 4 vCPUs (AMD EPYC), summing to 13 min.", "r²SCAN single point, 54 runs: from 8 s (80 atoms, 4 k-points) to 26 s (80 atoms, 2×2×2 k-mesh) on 16 vCPUs, summing to 13 min.", "r²SCAN DFPT permittivity and Born charges with their ground state (16 atoms, 50 k-points, further k-points of its own for the field's response): 18 s on 16 vCPUs (AMD EPYC).", "phono3py and FourPhonon, phonon Boltzmann transport with three-phonon scattering and randomly sampled four-phonon processes, after a fit of force constants to given forces (16 atoms, 450 three-phonon q-points): 25 min on 16 vCPUs (AMD EPYC).", "Together these used 11 vCPU-hours."]}}